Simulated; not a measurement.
{"formula": "ZnGeP2", "space_group": "I-42d", "property": "the gap and the moments in a hybrid functional", "method": {"name": "a hybrid functional, starting from the crystal as relaxed in r²SCAN", "program": "dft", "settings": {"hybrid": "PBE0"}, "run_in": "PBE0", "as_run": ["The DFT code calculated the crystal as relaxed in r²SCAN, with no atom moved, in PBE0, which has 25% exact exchange at every range, with the rest of exchange and correlation from PBE."], "in_general": "Bands and any moments are made self-consistent in the hybrid from the ground state's magnetic order, with atoms held and without spin–orbit coupling. The less a crystal screens, the more exact exchange it needs. In our tests against 125 nonmagnetic solids' measured gaps, HSE06 was mostly nearer where PBE0 gave under 5 eV, which averaged 0.5 too wide. PBE0 was nearer above. Beyond 6.5 eV both fell short. The DFT code gives the levels and the moments, and our own scripts find the band edges among them."}, "notes": ["The DFT code calculated the crystal as relaxed in r²SCAN, with no atom moved, in PBE0, which has 25% exact exchange at every range, with the rest of exchange and correlation from PBE."], "structure": {"cell": {"a": 5.447, "c": 10.73}, "sites": [["Zn", "4a", 0, 0, 0], ["Ge", "4b", 0, 0, 0.5], ["P", "8d", 0.2542, 0.25, 0.125]], "relaxed_in": "r²SCAN", "starting_structure": "a measured one from the Crystallography Open Database"}, "values": {"band_gap_by_PBE0_in_eV": 2.54}, "notes_on_the_results": {"notes": ["Band gap (PBE0): 2.54 eV, indirect, from Γ to a point near k = (0.14, 0, 1). The least direct gap is 2.69 eV, at Γ. r²SCAN's own gap is 1.43 eV, and its least direct gap is 1.63 eV. Here k is in the reciprocal axes of the conventional cell."]}, "run_times": {"this_calculation": ["PBE0 single point with band energies (8 atoms, 5×5×5 k-mesh, bands at 4 k-points): 57 s on 16 vCPUs (AMD EPYC)."]}}